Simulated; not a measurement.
{"formula": "Rh2TiAl", "space_group": "I4/mmm", "property": "surface energy and work function", "of": {"face": "(1 0 1)", "terminations": ["Ti, with Rh at 0.88 Å beneath it as cut", "Rh, with Al at 0.88 Å beneath it as cut"]}, "method": {"name": "r²SCAN on a slab", "program": "dft", "known_error": "In our r²SCAN tests, work functions were 0.2 eV too low on average and up to 0.7 (37 faces of 16 crystals), and five elements' mean surface energies within 21% of measurement; compounds' are untested."}, "notes": ["The surface stress is rough: in our test on one face of a metal, it went from 0.8 to 1.9 N/m with the mesh and the thickness.", "The cut breaks 24.9 Rh–Ti (2.64 Å), 12.5 Rh–Al (2.64 Å), 12.5 Rh–Rh (2.92 Å) and 12.5 Ti–Al (2.92 Å) bonds per nm², for the two new faces together.", "The slab's two sides differ, so its energy and stress are their means, and any pair of numbers is in the order of the terminations.", "The slab is bare and stoichiometric. A learned potential (PET-OMat) chose its cut and starting positions, from which r²SCAN relaxed it, with its middle held. A reconstruction may have been missed, and no other thickness was tried."], "values": {"mean_surface_energy_J_per_m2": 2.42, "work_function_eV": [3.01, 4.44], "mean_tensile_surface_stress_averaged_over_directions_N_per_m": 2.4, "outer_atoms_move_out_from_slab_middle_A": [{"Ti": -0.12}, {"Rh": -0.28}]}, "structure": {"cell": {"a": 4.134, "c": 6.566}, "sites": [["Rh", "4d", 0, 0.5, 0.25], ["Ti", "2a", 0, 0, 0], ["Al", "2b", 0, 0, 0.5]], "relaxed_in": "r²SCAN", "starting_structure": "a calculated one from the Open Quantum Materials Database", "slab": {"atoms": 16, "thickness_A": 14.0, "surface_cell": {"a": 4.13, "b": 4.4, "gamma": 118.0}}}, "ground_state": {"method": "r²SCAN", "program": "dft", "energy_above_hull_meV_per_atom": 0, "magnetic_order": "none"}, "notes_on_the_results": {"notes": ["Another cut of this face gives 2.44 J/m², as the mean of its two sides.", "Another cut of this face gives 2.53 J/m²."]}, "run_times": {"this_property": ["The learned potential PET-OMat, first guess at the structure, which DFT may not use (4 atoms): 7 s on 4 vCPUs (Intel Xeon).", "The learned potential PET-OMat, screening and relaxations of candidate slabs, 3 runs (at most 112 atoms): from 23 s (1 face) to 97 s (14 faces) on 16 vCPUs, summing to 2.6 min.", "r²SCAN relaxation in a fixed cell (28 atoms, 63 k-points, cell with vacuum, 5 steps): 35 s on 16 vCPUs (AMD EPYC).", "r²SCAN single point, 2 runs: 19 s (4 atoms, 3,900 k-points) and 87 s (28 atoms, 130 k-points, cell with vacuum) on 4 vCPUs (AMD EPYC 9R45).", "r²SCAN relaxation in a fixed cell, 6 runs (cell with vacuum): from 13 s (20 atoms, 81 k-points, 5 steps) to 2.0 min (32 atoms, 45 k-points, 6 steps) on 16 vCPUs, summing to 5.1 min.", "r²SCAN single point, 8 runs: from 16 s (8 atoms, 2,000 k-points) to 2.7 min (40 atoms, 100 k-points, cell with vacuum) on 16 vCPUs, summing to 8.8 min.", "r²SCAN single point, 2 runs (4 atoms): 47 s (3,920 k-points) and 64 s (3,724 k-points) on 4 vCPUs (Intel Xeon).", "Together these used 4.8 vCPU-hours.", "These runs were for 7 cuts of its faces together."]}}